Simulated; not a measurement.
{"formula": "La5C2I9", "space_group": "P-1", "property": "spin–orbit splittings at the band edges", "method": {"name": "r²SCAN with spin–orbit coupling", "program": "dft", "known_error": "In our tests on 11 semiconductors with no atom heavier than tellurium, r²SCAN's split-off energies were typically 5% under the measured ones (in Carrier and Wei, arXiv:cond-mat/0403409), while its gaps are usually too narrow, and its spin splittings have had only one test against measurement (Sakano et al., arXiv:1205.3005)."}, "notes": ["The bands, and so the gap, were made self-consistent with spin–orbit coupling, with no atom moved.", "The crystal has an inversion, which with time reversal keeps every level twofold, so no band's spins are split.", "Coordinates of k are in the reciprocal axes of the conventional cell.", "The remaining notes are on the crystal's structure and ground state.", "The gap of a halide in r²SCAN+rVV10 is typically 25 to 35% too narrow, by our tests."], "structure": {"cell": {"a": 8.065, "b": 10.125, "c": 14.414, "alpha": 79.14, "beta": 80.71, "gamma": 85.02}, "sites": [["La", "2i", 0.0498, 0.4663, 0.3259], ["La", "2i", 0.1593, 0.0335, 0.8029], ["La", "2i", 0.1798, 0.6444, 0.8613], ["La", "2i", 0.2228, 0.1359, 0.2365], ["La", "2i", 0.2391, 0.8403, 0.5794], ["C", "2i", 0.0424, 0.7235, 0.717], ["C", "2i", 0.0938, 0.8461, 0.742], ["I", "2i", 0.0936, 0.1519, 0.0243], ["I", "2i", 0.1166, 0.1611, 0.5035], ["I", "2i", 0.1971, 0.8131, 0.2256], ["I", "2i", 0.2038, 0.4923, 0.0884], ["I", "2i", 0.2543, 0.557, 0.4969], ["I", "2i", 0.2574, 0.3599, 0.7723], ["I", "2i", 0.4258, 0.8502, 0.9271], ["I", "2i", 0.4607, 0.3452, 0.3016], ["I", "2i", 0.4955, 0.0562, 0.6345]], "relaxed_in": "r²SCAN+rVV10", "starting_structure": "a calculated one from the Materials Project"}, "values": {"r²SCAN_gap_without_the_coupling_eV": 1.58, "r²SCAN_gap_with_the_coupling_eV": 1.57, "valence_top_at": "zone-boundary point k = (0.5, 0.5, 0)", "conduction_bottom_at": "zone-boundary point k = (0.5, 0.5, 0)", "valence_spin_splitting_meV": 0, "valence_spin_splitting_coefficient_α_eV_Å": 0, "conduction_spin_splitting_meV": 0, "conduction_spin_splitting_coefficient_α_eV_Å": 0}, "ground_state": {"method": "r²SCAN+rVV10", "program": "dft", "energy_above_hull_meV_per_atom": 0, "magnetic_order": "none"}, "notes_on_the_results": {"notes": ["Without the coupling, neither edge is a threefold level that lies clear of the other bands, so no split-off energy is given."]}, "run_times": {"this_property": ["r²SCAN single point, 2 runs (32 atoms): 14 s (12 k-points) and 30 s (40 k-points) on 16 vCPUs.", "r²SCAN single point with band energies, 2 runs (32 atoms, 12 k-points): 60 s (bands at 30 k-points) and 88 s (bands at 77 k-points) on 16 vCPUs (AMD EPYC).", "r²SCAN+SOC single point with band energies (32 atoms, 12 k-points, with a search for the band edges over many further k-points): 1.7 min on 16 vCPUs (AMD EPYC).", "Together these used 78 vCPU-minutes."]}}